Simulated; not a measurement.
{"formula": "Zr2FeNiSb2", "space_group": "I-42d", "property": "lattice thermal conductivity", "of": {"temperature_K": 600}, "method": {"name": "the phonons' Boltzmann equation with three-phonon, four-phonon and isotope scattering, and wave-like tunnelling between branches, on forces from r²SCAN", "program": "The DFT code, phono3py 4.13 and FourPhonon 1.3, with our own scripts for the force constants", "known_error": "In our test of r²SCAN near 300 K on 44 crystals that are bonded in three dimensions, it lay typically 13% above single crystals' measured values and 50% above polycrystals', and one in ten was off by a factor of 2."}, "notes": ["The crystal is taken as perfectly ordered, and any mixing of its elements on one kind of site, as in a solid solution, would usually lower the conductivity, and greatly if their masses differ widely.", "The conductivity is a mean over directions, for the perfect lattice as it is at 0 K, whether or not that survives to this temperature.", "The force constants were fitted to the forces in 118 randomly displaced supercells, with Born charges found by perturbation theory with r²SCAN.", "The strongest bonds set the cubic forces' share, which says little of a loosely held atom.", "The carriers' medians are weighted by the heat that each mode carries, and that of the free path needn't be the product of the other two. These medians follow whichever modes still carry the heat, so more scattering can raise them.", "Branches are counted from the lowest at each wavevector.", "The phonons' mesh has 810 wavevectors, and a listed mode's share of the heat is that of all its equivalent wavevectors together. The modes nearest Γ also stand for the longer waves that the mesh misses, so their shares, and those of the lowest frequencies, depend on the mesh.", "Tunnelling between branches is in the conductivity, and is left out of the shares of the heat and of the medians.", "Wavevectors q are in the reciprocal axes of the conventional cell.", "The values leave out spin–orbit coupling."], "caution": "The crystal's structure or ground state is in some doubt; see the notes after the results.", "structure": {"cell": {"a": 6.092, "c": 12.17}, "sites": [["Zr", "8d", 0.246, 0.25, 0.125], ["Fe", "4a", 0, 0, 0], ["Ni", "4b", 0, 0, 0.5], ["Sb", "8d", 0.7548, 0.25, 0.125]], "relaxed_in": "r²SCAN", "starting_structure": "a calculated one from the Open Quantum Materials Database"}, "values": {"conductivity_W_per_m_K": 8.4, "conductivity_by_axis_W_per_m_K": {"a": 8.3, "b": 8.3, "c": 8.4}, "isotopically_pure_conductivity_W_per_m_K": 8.5, "conductivity_in_100_nm_grains_W_per_m_K": 6.5, "frequency_below_which_heat_is_carried_in_100_nm_grains_cm-1": {"50%": 107, "90%": 174}, "percent_of_heat_by_the_lowest_three_branches_in_100_nm_grains": 47, "lattice_thermal_diffusivity_mm2_per_s": 3.9, "isochoric_heat_capacity_MJ_per_m3_K": 2.16, "heat_carriers": {"median_free_path_nm": 21, "median_speed_km_per_s": 2.9, "median_lifetime_ps": 6.3, "percent_of_heat_capacity_that_carries_half_the_heat": 3.4}, "frequency_below_which_heat_is_carried_cm-1": {"50%": 94, "90%": 169}, "percent_of_heat_by_frequency_cm-1": {"0 to 20": 4, "20 to 40": 9, "40 to 60": 13, "60 to 80": 16, "80 to 100": 12, "100 to 120": 13, "120 to 140": 14, "140 to 160": 8, "160 to 180": 6, "180 to 200": 3, "over 200": 3}, "percent_of_heat_by_branch": {"1": 17, "2": 19, "3": 19, "4": 3, "5": 2, "6": 4, "7 to 36": 36}, "modes_that_carry_the_most_heat": [{"branch": 3, "at": "q = (1/9, 0, 1/5)", "equivalent_wavevectors": 8, "frequency_cm-1": 45, "speed_km_per_s": 5.4, "lifetime_ps": 22, "percent_of_heat": 2.3}, {"branch": 3, "at": "q = (1/9, 0, 0)", "equivalent_wavevectors": 4, "frequency_cm-1": 36, "speed_km_per_s": 5.8, "lifetime_ps": 28, "percent_of_heat": 2.1}, {"branch": 3, "at": "q = (1/9, 1/9, 1/5)", "equivalent_wavevectors": 8, "frequency_cm-1": 55, "speed_km_per_s": 5.2, "lifetime_ps": 16, "percent_of_heat": 1.4}, {"branch": 2, "at": "q = (1/9, 0, 0)", "equivalent_wavevectors": 4, "frequency_cm-1": 18, "speed_km_per_s": 2.9, "lifetime_ps": 71, "percent_of_heat": 1.4}, {"branch": 1, "at": "q = (1/9, 0, 0)", "equivalent_wavevectors": 4, "frequency_cm-1": 17, "speed_km_per_s": 2.9, "lifetime_ps": 71, "percent_of_heat": 1.4}, {"branch": 3, "at": "q = (2/9, 1/9, 1/5)", "equivalent_wavevectors": 16, "frequency_cm-1": 80, "speed_km_per_s": 5.2, "lifetime_ps": 9.1, "percent_of_heat": 1.3}, {"branch": 3, "at": "q = (1/9, 1/9, 0)", "equivalent_wavevectors": 4, "frequency_cm-1": 47, "speed_km_per_s": 5.4, "lifetime_ps": 22, "percent_of_heat": 1.2}, {"branch": 1, "at": "q = (1/9, 0, 1/5)", "equivalent_wavevectors": 8, "frequency_cm-1": 24, "speed_km_per_s": 2.9, "lifetime_ps": 36, "percent_of_heat": 1.1}], "heat_capacity_weighted_anharmonic_linewidth_percent_of_frequency": 1.1, "cubic_forces_at_classical_thermal_displacements_percent_of_harmonic": 17, "four_phonon_percent_of_heat_carrying_phonons_scattering": 7, "tunnelling_percent_of_conductivity": 6}, "ground_state": {"method": "r²SCAN", "program": "dft", "energy_above_hull_meV_per_atom": 0, "magnetic_order": "none"}, "notes_on_the_results": {"notes": ["The conductivity would be 8% higher without four-phonon scattering, and unchanged in the relaxation-time approximation.", "Our own correction for the longest sound waves, which phono3py's mesh samples poorly, gives 6% of the conductivity.", "The grains' walls are taken to scatter every phonon. The conductivity in grains includes 0.54 W/(m K) of tunnelling, which was calculated again with the walls' scattering added to the modes' widths.", "Tunnelling isn't calculated again for the mean values without four-phonon scattering and with one isotope of each element, but is held at 0.54 W/(m K).", "By the fitted force constants, the lowest optical mode at Γ is 94 cm⁻¹, with 60% of its kinetic energy on Sb and 40% on Zr; and the lowest mode of the waves that double the cell, at the zone-boundary point q = (0, 0, 1), is 73 cm⁻¹, moving the atoms mostly perpendicular to c, with 50% of its kinetic energy on Sb and 33% on Zr. A mode can be low because its atoms are heavy, so these shares needn't show which atom is held most loosely.", "A separate calculation of its harmonic spectrum, by frozen waves, found no imaginary mode at its own wavevectors.", "The remaining notes are on the crystal's structure and ground state.", "Without spin–orbit coupling, a narrow gap in r²SCAN of a compound of Sb, Te, Hg or Tl can be too wide as well as too narrow."]}, "run_times": {"this_property": ["Drawing of randomly displaced supercells: 2 s on 4 vCPUs (Intel Xeon).", "r²SCAN single point, 112 runs: from 11 s (36 atoms, 12 k-points) to 88 s (60 atoms, 12 k-points) on 16 vCPUs, summing to 61 min.", "r²SCAN single point, 10 runs (36 atoms, 9 k-points): 43 to 48 s each on 4 vCPUs (Intel Xeon), summing to 7.5 min.", "r²SCAN DFPT permittivity and Born charges with their ground state (12 atoms, 5×5×5 k-mesh, further k-points of its own for the field's response): 13 s on 16 vCPUs (AMD EPYC).", "phono3py and FourPhonon, phonon Boltzmann transport with three-phonon scattering and randomly sampled four-phonon processes, after a fit of force constants to given forces (12 atoms, 810 three-phonon q-points): 4.7 min on 16 vCPUs (AMD EPYC).", "Together these used 18 vCPU-hours."]}}